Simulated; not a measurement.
{"formula": "CdZnTeSe", "space_group": "I2_12_12_1", "property": "quasiparticle band gap", "method": {"name": "G₀W₀ from r²SCAN, without phonons or spin–orbit coupling, but for the values that name the coupling", "program": "dft", "known_error": "In our tests on 16 semiconductors with heavy atoms, none an oxide, G₀W₀ from r²SCAN missed the measured band gap by 0.2 eV on average without spin–orbit coupling, and by 0.13 with it."}, "notes": ["For the gap with spin–orbit coupling, each band edge is moved as the coupling moves it in r²SCAN.", "The DFT code gives the quasiparticle levels, and our own scripts extrapolate them in plane waves and k-points and interpolate them onto a denser mesh of k-points."], "values": {"band_gap_eV": 1.86, "gap_type": "direct", "valence_top_at": "Γ", "conduction_bottom_at": "Γ", "least_direct_gap_eV": 1.86, "numerical_error_eV": 0.06, "quasiparticle_weight_at_valence_top": 0.78, "quasiparticle_weight_at_conduction_bottom": 0.8, "gap_between_the_same_states_in_r²SCAN_eV": 1.2, "gap_between_the_same_states_with_bare_exchange_eV": 6.8, "band_gap_with_spin_orbit_eV": 1.65, "least_direct_gap_with_spin_orbit_eV": 1.65}, "structure": {"cell": {"a": 6.113, "b": 6.133, "c": 11.994}, "sites": [["Cd", "4c", 0, 0.25, 0.1165], ["Zn", "4c", 0, 0.25, 0.6147], ["Te", "4a", 0.2758, 0, 0.25], ["Se", "4b", 0.25, 0.527, 0]], "relaxed_in": "r²SCAN+rVV10", "starting_structure": "a calculated one from the Open Quantum Materials Database"}, "ground_state": {"method": "r²SCAN+rVV10", "program": "dft", "energy_above_hull_meV_per_atom": 44, "band_gap_eV": 1.16, "band_gap_with_spin_orbit_eV": 0.95, "magnetic_order": "none"}, "notes_on_the_results": {"notes": ["G₀W₀ starts from r²SCAN without rVV10, whose gap on this structure is 1.20 eV.", "On 64 k-points, with the screening and the empty bands cut off at 100 eV, G₀W₀'s gap is an unconverged 1.79 eV. Extrapolating the mesh, from 32 and 64 points, changes that by +0.04 eV. Extrapolating the basis, by runs with harder PAW files and cutoffs of up to 260 eV on a coarser mesh, and by a remainder that is fitted to higher cutoffs in small cells, changes it by +0.03 eV. The numerical error is about ±0.06 eV, mostly from the basis."]}, "run_times": {"this_property": ["G₀W₀@r²SCAN quasiparticle energies with their ground state, 3 runs (8 atoms): from 23 s (32 k-points, 574 bands, 100 eV screening cutoff) to 69 s (4×4×4 k-mesh, 574 bands, 100 eV screening cutoff) on 16 vCPUs (Intel Xeon), summing to 2.5 min.", "G₀W₀@r²SCAN quasiparticle energies with their ground state, 3 runs (8 atoms, 4 k-points): from 13 s (574 bands, 100 eV screening cutoff) to 39 s (1,154 bands, 165 eV screening cutoff) on 4 vCPUs (Intel Xeon), summing to 74 s.", "r²SCAN+rVV10 single point with band energies (8 atoms, 48 k-points, bands at 16 k-points): 14 s on 4 vCPUs (Intel Xeon).", "r²SCAN single point, 2 runs (8 atoms): 9 s (48 k-points) and 22 s (200 k-points) on 4 vCPUs (AMD EPYC).", "r²SCAN single point with band energies, 2 runs (8 atoms, 48 k-points): 11 s (bands at 4 k-points) and 27 s (bands at 76 k-points) on 4 vCPUs (AMD EPYC).", "r²SCAN+SOC single point with band energies (8 atoms, 48 k-points, with a search for the band edges over many further k-points): 21 s on 16 vCPUs (Intel Xeon).", "Together these used 56 vCPU-minutes."]}}